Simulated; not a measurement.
{"formula": "Pb3Zn3V2TeO14", "space_group": "P321", "property": "Raman spectrum", "method": {"name": "harmonic modes at Γ, from force constants, Born charges and Raman tensors by perturbation theory in r²SCAN, with Placzek's formula for a powder's areas at 532 nm and 300 K, off resonance", "program": "The DFT code, with our own scripts for the modes, their symmetries and their areas", "known_error": "In our tests on 40 insulators, half of 110 measured Raman lines were met within 1.4%, and nine in ten within 7%; the line of largest area was the one that is measured strongest in 8 of 10 crystals (whose spectra we took from memory), and no efficiency was set against a measured one."}, "notes": ["Strongest means of largest area. Widths aren't calculated, and a narrow line may stand taller.", "Only a few kinds of bond are examined in naming a mode's motion, so it may also stretch others.", "Wavevectors q are in the reciprocal axes of the conventional cell.", "The vibrations are calculated without spin–orbit coupling, which can shift them with such heavy atoms.", "The remaining notes are on the crystal's structure and ground state.", "In our tests on thirteen oxides of pentavalent V, the gap in r²SCAN was from 13% narrower than the measured one to 30% wider, and more often wider.", "With spin–orbit coupling a gap in r²SCAN is usually too narrow, so it needn't be nearer the real one than the gap without."], "caution": "Some of these results are doubtful; see the notes after them.", "values": {"lines_allowed_by_symmetry": 32, "strongest_line_cm-1": 865, "strongest_line_percent_of_area": 21, "strongest_line_efficiency_1e-9_per_cm_per_sr": 320, "total_efficiency_1e-9_per_cm_per_sr": 1500, "lines": [{"frequency_cm-1": 21, "symmetry": "E", "area_percent_of_strongest": null, "kinetic_energy_and_motion": "Pb 73%, O 17%"}, {"frequency_cm-1": 52, "symmetry": "E", "area_percent_of_strongest": 78, "kinetic_energy_and_motion": "Pb 90%"}, {"frequency_cm-1": 81, "symmetry": "E", "area_percent_of_strongest": 10, "kinetic_energy_and_motion": "Pb 43%, O 24%, V 15%"}, {"frequency_cm-1": 88, "symmetry": "A1", "area_percent_of_strongest": 35, "kinetic_energy_and_motion": "Pb 77%, O 16%"}, {"frequency_cm-1": 92, "symmetry": "E", "area_percent_of_strongest": 5, "kinetic_energy_and_motion": "O 49%, Zn 29%, V 16%"}, {"frequency_cm-1": 104, "symmetry": "A1", "area_percent_of_strongest": 7, "kinetic_energy_and_motion": "O 64%, V 22%"}, {"frequency_cm-1": 109, "symmetry": "E", "area_percent_of_strongest": 16, "kinetic_energy_and_motion": "Zn 43%, O 34%, Pb 15%"}, {"frequency_cm-1": 131, "symmetry": "E", "area_percent_of_strongest": 11, "kinetic_energy_and_motion": "O 55%, Zn 30%"}, {"frequency_cm-1": 157, "symmetry": "E", "area_percent_of_strongest": 2, "kinetic_energy_and_motion": "O 57%, Te 20%"}, {"frequency_cm-1": 161, "symmetry": "A1", "area_percent_of_strongest": 9, "kinetic_energy_and_motion": "O 64%, V 19%"}, {"frequency_cm-1": 176, "symmetry": "A1", "area_percent_of_strongest": 12, "kinetic_energy_and_motion": "Zn 73%"}, {"frequency_cm-1": 198, "symmetry": "E", "area_percent_of_strongest": "<1", "kinetic_energy_and_motion": "Zn 71%, O 23%"}, {"frequency_cm-1": 219, "symmetry": "E", "area_percent_of_strongest": 4, "kinetic_energy_and_motion": "O 55%, Zn 31%"}, {"frequency_cm-1": 224, "symmetry": "E", "area_percent_of_strongest": 22, "kinetic_energy_and_motion": "O 80%"}, {"frequency_cm-1": 252, "symmetry": "E", "area_percent_of_strongest": 27, "kinetic_energy_and_motion": "O 79%, Zn 15%"}, {"frequency_cm-1": 282, "symmetry": "A1", "area_percent_of_strongest": 1, "kinetic_energy_and_motion": "O 95%"}, {"frequency_cm-1": 313, "symmetry": "E", "area_percent_of_strongest": 3, "kinetic_energy_and_motion": "O 75%, Te 20%"}, {"frequency_cm-1": 332, "symmetry": "E", "area_percent_of_strongest": 2, "kinetic_energy_and_motion": "O 82%, V 15%; bends VO₄ groups"}, {"frequency_cm-1": 343, "symmetry": "E", "area_percent_of_strongest": 14, "kinetic_energy_and_motion": "O 85%; bends VO₄ groups"}, {"frequency_cm-1": 380, "symmetry": "E", "area_percent_of_strongest": 14, "kinetic_energy_and_motion": "O 76%, V 18%; bends VO₄ groups"}, {"frequency_cm-1": 403, "symmetry": "E", "area_percent_of_strongest": 35, "kinetic_energy_and_motion": "O 75%; bends VO₄ groups"}, {"frequency_cm-1": 438, "symmetry": "A1", "area_percent_of_strongest": 13, "kinetic_energy_and_motion": "O 84%; bends VO₄ groups"}, {"frequency_cm-1": 475, "symmetry": "E", "area_percent_of_strongest": 1, "kinetic_energy_and_motion": "O 97%"}, {"frequency_cm-1": 537, "symmetry": "E", "area_percent_of_strongest": 5, "kinetic_energy_and_motion": "O 83%"}, {"frequency_cm-1": 565, "symmetry": "A1", "area_percent_of_strongest": "<1", "kinetic_energy_and_motion": "O 99%"}, {"frequency_cm-1": 611, "symmetry": "E", "area_percent_of_strongest": "<1", "kinetic_energy_and_motion": "O 94%; stretches Te–O and Zn–O"}, {"frequency_cm-1": 696, "symmetry": "E", "area_percent_of_strongest": 3, "kinetic_energy_and_motion": "O 94%; stretches Zn–O and Te–O"}, {"frequency_cm-1": 718, "symmetry": "A1", "area_percent_of_strongest": 30, "kinetic_energy_and_motion": "O 99%; stretches Te–O and Zn–O"}, {"frequency_cm-1": 805, "symmetry": "E", "area_percent_of_strongest": "<1", "kinetic_energy_and_motion": "O 69%, V 31%; stretches V–O antisymmetrically"}, {"frequency_cm-1": 835, "symmetry": "E", "area_percent_of_strongest": "<1", "kinetic_energy_and_motion": "O 72%, V 27%; stretches V–O antisymmetrically"}, {"frequency_cm-1": 836, "symmetry": "A1", "area_percent_of_strongest": 14, "kinetic_energy_and_motion": "O 75%, V 25%; stretches V–O antisymmetrically"}, {"frequency_cm-1": 865, "symmetry": "A1", "area_percent_of_strongest": 100, "kinetic_energy_and_motion": "O 91%; stretches V–O"}], "optical_modes_by_where_symmetry_allows_them": {"Raman": "10A1", "infrared": "12A2", "Raman and infrared": "22E"}, "mean_electronic_permittivity": 4.18}, "structure": {"cell": {"a": 8.637, "c": 5.189}, "sites": [["Pb", "3e", 0.393, 0, 0], ["Zn", "3f", 0.7572, 0, 0.5], ["V", "2d", "1/3", "2/3", 0.5492], ["Te", "1a", 0, 0, 0], ["O", "2d", "1/3", "2/3", 0.2263], ["O", "6g", 0.0873, 0.2101, 0.2131], ["O", "6g", 0.1917, 0.7355, 0.6714]], "relaxed_in": "r²SCAN", "starting_structure": "a measured one from the Crystallography Open Database"}, "ground_state": {"method": "r²SCAN", "program": "dft", "energy_above_hull_meV_per_atom": 0, "magnetic_order": "none"}, "notes_on_the_results": {"notes": ["Its lines under 50 cm⁻¹ aren't counted among the strongest, in the shares or in the efficiencies. They lie close to the laser's own line, and their areas go nearly as the inverse square of an unsure frequency. As calculated, and in percent of the strongest line above 50 cm⁻¹, the area is 354 at 21 cm⁻¹.", "The line at 52 cm⁻¹ is 78% as strong as the strongest, so the calculation's error could make them change places.", "In the vibration at 865 cm⁻¹, with the largest move of an atom taken as 0.1 Å, the first-order changes of length include +0.03 to +0.12 Å for V–O (1.68 to 1.73 Å long, and changing most at 1.68) and −0.03 to 0.00 Å for Zn–O (1.93 to 1.97 Å long, and changing most at 1.97).", "For the three strongest lines above 50 cm⁻¹, the sites with at least 15% of the kinetic energy are: O1 (58%) and O3 (33%) in the A1 line at 865 cm⁻¹; Pb (90%) in the E line at 52 cm⁻¹; O3 (73%) in the E line at 403 cm⁻¹. An element's sites are numbered in the structure's order.", "The polar mode at 21 cm⁻¹ is so soft that a small error in the forces would move it far.", "Polar modes are given at their transverse frequencies, with only the Raman area that is scattered within about 15 cm⁻¹ of those. Their longitudinal and oblique waves scatter at other frequencies, up to 900 cm⁻¹, and are left out of the lines, the total and the shares.", "Its harmonic spectrum, by frozen waves, has a mode of 14i cm⁻¹ at q = (0, 0, 1/4), so the crystal may distort at 0 K, and all of this is for the undistorted structure."]}, "run_times": {"this_property": ["r²SCAN DFPT Γ-point phonons, permittivity and Born charges with their ground state (23 atoms, 36 k-points, further k-points of its own for the field's response): 63 s on 16 vCPUs (AMD EPYC).", "r²SCAN DFPT Raman tensors and χ⁽²⁾ with their ground state (23 atoms, 12 k-points, 36-point k-mesh for the density and further k-points of its own for the field's response): 87 s on 16 vCPUs (AMD EPYC).", "Together these used 40 vCPU-minutes."]}}